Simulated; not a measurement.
{"molecule": "RhI3", "what": "How rhodium triiodide ionises, takes up an electron and breaks into ions, in the gas", "formula": "I3Rh", "about": "Each species is calculated as one molecule in vacuum, in its lowest form found. Molecules are chosen to fill series, and some have never been made.", "series": ["The ions of MI3, in the gas", "The ions of RhX3, in the gas", "The ions of RhIₙ, in the gas", "Ions by the loss of I from MI3, in the gas", "Ions by the loss of X from RhX3, in the gas", "Ions by the loss of I from RhIₙ, in the gas"], "method": {"program": "PySCF 2.15.1, with density fitting. Our own code converges most of its orbitals, by direct minimisation, moves the atoms, and does some of its sums in a faster order.", "structures": "Relaxed in ωB97X-D3(BJ) and def2-TZVP (def2-SVP on C and H past 12 atoms), with core potentials beyond Kr, and with diffuse s and p functions for an anion. Differences of its forces gave the harmonic vibrations. Hirshfeld's charges and spins rest on spherical, spin-restricted Hartree–Fock atoms in their ground configurations, with fractional fillings.", "search": "A neutral's shapes, conformers and spins were searched with the learned potential OrbMol-v2, and then with DFT. Each ion was relaxed in its likely spins, first in def2-SVP, from the neutral's structure, from forms that the potential proposed and, with up to 8 atoms, from stretched and bent ones. It's the lowest form that any start reached, even if its bonds changed. Other isomers weren't searched for, and may lie lower.", "energies": "Differences of single points on those structures, with all electrons and scalar relativity (X2C), in x2c-TZVPPall with diffuse s, p and d functions (on H, x2c-TZVPall with a diffuse s). Each electronic state is the lowest found in ωB97X-D3(BJ), and the other methods start from it. Open shells are unrestricted, and so is a singlet where that was found to lower it. The main method is ωB97M-V, whose VV10 term is added after convergence, and B2GP-PLYP is a double hybrid. Each species has the spin that is lowest in ωB97M-V, unless all three other functionals put another lower. PBE0, and r²SCAN more so, tend to spread a hole or an extra electron too widely, which makes such ions too stable. An anion counts only if it holds its electron, in ωB97M-V and at its own structure, since the energy of one that doesn't depends on the basis.", "CCSD(T)": "On BHandHLYP's determinant of the same state, in x2c-QZVPPall with diffuse s to f functions (on H, x2c-TZVPPall with diffuse s and p). The empty orbitals are cut to the natural ones with fillings over about 10⁻⁴, and MP2 adds the rest. The valence is correlated, with the outer core of groups 1 to 12 and the filled d shell of groups 13 and 14. It isn't extrapolated to a complete basis.", "shared_terms": "Every method's value includes the same spin–orbit shift, from two-component X2C with Boettger's screening, in a split-valence basis, with 30% exact and 70% non-collinear Slater exchange, whose spin part is scaled where a transition metal's spin would otherwise change. In tests that scaling itself lowered a state by up to 0.14 eV (2% of an ionisation energy), and which states had it isn't recorded. The shift can also miss much of a degenerate level's lowering, which matters most in small radicals of heavy metals. Adiabatic values and thresholds are for 0 K, with the same unscaled zero-point energies. Vertical ones have none. An affinity is positive where the anion lies below the neutral.", "neutrals_whose_search_was_refined_in_PBE0-D3(BJ)_in_dft": ["RhI3", "RhI2"]}, "checks_against_measurements": ["On 24 measured vertical ionisation energies of transition metals' compounds (d⁰ and d¹⁰ halides and oxides, metallocenes and two carbonyls), ωB97M-V is off by a mean of 0.22 eV (2.3%), which passes the limit of 5% that was set beforehand, as do its trends. It had no case like this one, so this counts as unchecked.", "On 23 measured adiabatic ionisation energies of transition metals' compounds (small oxides, carbonyls, Cp compounds and three monofluorides), ωB97M-V is off by a mean of 0.22 eV (2.9%), which passes the limit of 5% that was set beforehand, as do its trends. It had no case like this one, so this counts as unchecked.", "On 36 measured adiabatic electron affinities of transition metals' compounds (mostly oxides and carbonyls, with only two halides), ωB97M-V is off by a mean of 0.20 eV (9.8%), which passes the limit of 12% that was set beforehand, as do its trends. It had no case like this one, so this counts as unchecked.", "On 14 measured vertical detachment energies (two thirds of them of metal halides' closed-shell anions), ωB97M-V is off by a mean of 0.13 eV (2.7%), but that is too few to judge. It gave no value for 1 more. Its mean signed error is -2.0%, and its largest is 0.22 eV. Its differences between related molecules are 17% off, and 5 of the 5 that are clearly not zero have the right sign. The other methods' mean errors are PBE0-D3(BJ) 11.1% on 14, r²SCAN-D4 15.0% on 14, B2GP-PLYP-D3(BJ) 5.4% on 14, CCSD(T) 1.2% on 14.", "On 16 measured thresholds of dissociative ionisation (of halomethanes, three hydrides and three carbonyls), ωB97M-V is off by a mean of 0.25 eV (2.1%), which passes the limit of 3% that was set beforehand, as do its trends. It had no case like this one, so this counts as unchecked.", "Vertical affinities and the other thresholds have no check of their own."], "check_of_the_search": "120 of these molecules, of up to 25 atoms, were drawn at random and calculated again from other starts, with twice the search. Of 63 main-group ones, 59 kept their ionisation energies and adiabatic affinity within 0.05 eV (about 0.5% of an ionisation energy), and in 1 a value changed by over 0.2 eV or only one search found the ion. Of 57 with a transition metal, 54 kept their ionisation energies and adiabatic affinity within 0.05 eV (about 0.5% of an ionisation energy), and in none a value changed by over 0.2 eV or only one search found the ion.", "check_in_a_second_code": "Psi4 1.11 repeated ωB97M-V's single points for 56 small molecules drawn at random, from its own first guess and with no search for the electronic state. Of 99 adiabatic ionisation energies and affinities, 88 agree within 0.02 eV (about 0.2% of an ionisation energy, or 1% of an affinity), and 9 differ by over 0.1 eV. In 8 of those Psi4's total energies are the higher, as they would be if it stopped in a higher state. The median difference is 0.3 meV. ", "doubts": ["ωB97X-D3(BJ)'s bonds from iodine to heavy atoms are often 1 to 2% shorter than PBE0-D3(BJ)'s, and probably too short and stiff. We estimate that this lowers every method's vertical affinity and detachment energy by about 0.05 eV for each iodine, and by up to 0.3 eV (10 to 17%) in SnI4.", "Some of these results are doubtful; see the notes after them."], "ionisation": {"vertical_ionisation_energy": {"eV": {"ωB97M-V": 8.81, "PBE0-D3(BJ)": 8.5, "r²SCAN-D4": 8.29, "B2GP-PLYP-D3(BJ)": 9.15, "CCSD(T)": 8.54}, "agreement": "They agree on its sign, and span 0.86 eV (10% of ωB97M-V's).", "of_which_eV": {"spin–orbit": -0.28}}, "adiabatic_ionisation_energy": {"the_ion_is": "rearranged", "eV": {"ωB97M-V": 8.76, "PBE0-D3(BJ)": 8.62, "r²SCAN-D4": 8.85, "B2GP-PLYP-D3(BJ)": 9.07, "CCSD(T)": 8.8}, "agreement": "They agree on its sign, and span 0.45 eV (5% of ωB97M-V's).", "of_which_eV": {"zero-point": 0.0, "spin–orbit": -0.09}}, "the_ion's_relaxation_from_the_neutral's_structure_in_ωB97M-V_eV": -0.23, "the_orbital_that_is_emptied_in_ωB97M-V": {"percent_on": {"I 5p": 53, "Rh 4d": 46}, "rms_radius_Å": 2.0, "without_that_electron_it_is_a": "doublet"}, "notes": ["RhI3⁺ has 2 new I–I contacts at a bonding distance (2.84 Å).", "A spectrum is unlikely to show the adiabatic value, since that form is so unlike the neutral, and a barrier may lie between them.", "In the search's def2-SVP, the lowest form with the neutral's bonds is a doublet 0.4 eV higher, which may not be a minimum."]}, "attachment": {"vertical_electron_affinity": {"eV": {"ωB97M-V": 2.96, "PBE0-D3(BJ)": 2.84, "r²SCAN-D4": 2.71, "B2GP-PLYP-D3(BJ)": 2.45, "CCSD(T)": 2.73}, "agreement": "They agree on its sign, and span 0.51 eV (17% of ωB97M-V's).", "of_which_eV": {"spin–orbit": 0.08}}, "adiabatic_electron_affinity": {"eV": {"ωB97M-V": 3.93, "PBE0-D3(BJ)": 3.82, "r²SCAN-D4": 3.73, "B2GP-PLYP-D3(BJ)": 3.2, "CCSD(T)": 3.65}, "agreement": "They agree on its sign, and span 0.73 eV (19% of ωB97M-V's).", "of_which_eV": {"zero-point": 0.02, "spin–orbit": 0.04}}, "anion's_vertical_detachment_energy": {"eV": {"ωB97M-V": 4.56, "PBE0-D3(BJ)": 4.1, "r²SCAN-D4": 3.72, "B2GP-PLYP-D3(BJ)": 4.05, "CCSD(T)": 4.14}, "agreement": "They agree on its sign, and span 0.84 eV (18% of ωB97M-V's).", "of_which_eV": {"spin–orbit": -0.05}}, "the_ion's_relaxation_from_the_neutral's_structure_in_ωB97M-V_eV": -0.99, "the_extra_electron's_orbital_in_the_relaxed_anion_in_ωB97M-V": {"percent_on": {"Rh 4d": 67, "I 5p": 33}, "rms_radius_Å": 1.9, "without_that_electron_it_is_a": "quintet"}}, "breaking": {"a_threshold_is": "The least energy that an electron has to bring, for two parts at rest in their lowest forms. An ion can appear later than that, since no barrier or rate of breaking is calculated, and attachment happens only at the molecule's resonances, which aren't calculated either. A negative threshold means that the step gives out energy. To break a bond into neutrals or an ion pair, an electron usually has to excite the molecule first, which can take several eV more than the energy given. Only the breaks that are listed were calculated, and another, such as one within a ligand or the loss of H2 or HX, may need less.", "breaks": [{"parts": [{"species": "RhI2", "name": "rhodium diiodide", "spins": {"RhI2": "quartet", "RhI2⁺": "triplet", "RhI2⁻": "triplet"}, "in_ωB97M-V_eV": {"adiabatic ionisation energy, to RhI2⁺ (rearranged)": 8.59, "adiabatic electron affinity": 3.72}, "notes": ["RhI2⁺ has 1 new I–I contact at a bonding distance (2.68 Å).", "In the search's def2-SVP, the lowest form with the neutral's bonds is a triplet 0.4 eV higher, which may not be a minimum."]}, {"species": "I", "name": "iodine atom", "spins": {"I": "doublet", "I⁺": "triplet", "I⁻": "singlet"}, "in_ωB97M-V_eV": {"adiabatic ionisation energy": 10.32, "adiabatic electron affinity": 2.92}}], "thresholds": [{"bond dissociation energy at 0 K": "RhI3 → RhI2 + I", "eV": {"ωB97M-V": 1.4, "PBE0-D3(BJ)": 1.55, "r²SCAN-D4": 1.69, "B2GP-PLYP-D3(BJ)": 2.27, "CCSD(T)": 1.74}, "agreement": "They agree on its sign, and span 0.87 eV (62% of ωB97M-V's).", "of_which_eV": {"zero-point": -0.03, "spin–orbit": -0.45}}, {"dissociative ionisation": "e⁻ + RhI3 → RhI2⁺ (rearranged) + I + 2 e⁻", "eV": {"ωB97M-V": 10.0, "PBE0-D3(BJ)": 10.34, "r²SCAN-D4": 10.77, "B2GP-PLYP-D3(BJ)": 10.87, "CCSD(T)": 10.5}, "agreement": "They agree on its sign, and span 0.87 eV (9% of ωB97M-V's).", "of_which_eV": {"zero-point": -0.03, "spin–orbit": -0.36}, "dissociation_energy_of_RhI3⁺_into_these_in_ωB97M-V_eV": 1.24}, {"dissociative ionisation": "e⁻ + RhI3 → RhI2 + I⁺ + 2 e⁻", "eV": {"ωB97M-V": 11.73, "PBE0-D3(BJ)": 11.91, "r²SCAN-D4": 12.08, "B2GP-PLYP-D3(BJ)": 12.54, "CCSD(T)": 12.0}, "agreement": "They agree on its sign, and span 0.81 eV (7% of ωB97M-V's).", "of_which_eV": {"zero-point": -0.03, "spin–orbit": -0.66}, "dissociation_energy_of_RhI3⁺_into_these_in_ωB97M-V_eV": 2.97}, {"dissociative attachment": "e⁻ + RhI3 → RhI2⁻ + I", "eV": {"ωB97M-V": -2.32, "PBE0-D3(BJ)": -1.85, "r²SCAN-D4": -1.62, "B2GP-PLYP-D3(BJ)": -1.42, "CCSD(T)": -1.83}, "agreement": "They agree on its sign, and span 0.90 eV (39% of ωB97M-V's).", "of_which_eV": {"zero-point": -0.03, "spin–orbit": -0.34}, "dissociation_energy_of_RhI3⁻_into_these_in_ωB97M-V_eV": 1.61}, {"dissociative attachment": "e⁻ + RhI3 → RhI2 + I⁻", "eV": {"ωB97M-V": -1.52, "PBE0-D3(BJ)": -1.42, "r²SCAN-D4": -1.31, "B2GP-PLYP-D3(BJ)": -0.64, "CCSD(T)": -1.19}, "agreement": "They agree on its sign, and span 0.88 eV (58% of ωB97M-V's).", "of_which_eV": {"zero-point": -0.03, "spin–orbit": -0.14}, "dissociation_energy_of_RhI3⁻_into_these_in_ωB97M-V_eV": 2.41}, {"ion pair": "e⁻ + RhI3 → RhI2⁺ (rearranged) + I⁻ + e⁻", "eV": {"ωB97M-V": 7.07, "PBE0-D3(BJ)": 7.38, "r²SCAN-D4": 7.77, "B2GP-PLYP-D3(BJ)": 7.95, "CCSD(T)": 7.56}, "agreement": "They agree on its sign, and span 0.88 eV (12% of ωB97M-V's).", "of_which_eV": {"zero-point": -0.03, "spin–orbit": -0.05}}]}], "notes": ["In ωB97M-V the lowest dissociative ionisation here is e⁻ + RhI3 → RhI2⁺ (rearranged) + I + 2 e⁻, at 10.00 eV. It's the lowest in the other methods too.", "Of the thresholds given, the lowest whose ion keeps its own bonds is e⁻ + RhI3 → RhI2 + I⁺ + 2 e⁻, at 11.73 eV.", "In ωB97M-V the lowest dissociative attachment here is e⁻ + RhI3 → RhI2⁻ + I, at -2.32 eV. It's the lowest in the other methods too."]}, "structures": [{"species": "RhI3", "spin": "singlet", "spins_relaxed": ["singlet", "triplet", "quintet"], "electronic_energies_of_other_low_spins_over_this_one_eV": {"triplet": {"ωB97M-V": 0.36, "PBE0-D3(BJ)": 0.11, "r²SCAN-D4": -0.04, "B2GP-PLYP-D3(BJ)": 0.71}}, "in_ωB97X-D3(BJ)": {"parts": [{"part": "Rh", "count": 1, "Hirshfeld_charge_e": 0.24}, {"part": "I", "count": 3, "distances_Å": {"Rh–I": 2.448}, "Hirshfeld_charge_e": -0.08}], "angles_degrees": {"I–Rh–I": [96, 97]}, "zero_point_energy_eV": 0.061, "harmonic_wavenumbers_cm⁻¹": "57 58 70 254 268 269", "atoms_Å": "Rh 0.000 0.000 0.000; I 0.264 -2.222 -0.992; I -2.206 0.451 -0.960; I 1.277 1.223 -1.693"}}, {"species": "RhI3⁺", "spin": "doublet", "⟨S²⟩_in_ωB97M-V": 0.76, "spins_relaxed": ["doublet", "quartet", "sextet"], "electronic_energies_of_other_low_spins_over_this_one_eV": {"quartet": {"ωB97M-V": 0.14, "PBE0-D3(BJ)": 0.28, "r²SCAN-D4": 0.2, "B2GP-PLYP-D3(BJ)": 0.49}}, "starts_relaxed": {"by the learned potential": 54, "by DFT": 17}, "in_ωB97X-D3(BJ)": {"parts": [{"part": "Rh", "count": 1, "Hirshfeld_charge_e": 0.35, "Hirshfeld_spin": 1.04}, {"part": "I", "count": 1, "distances_Å": {"Rh–I": 2.444}, "Hirshfeld_charge_e": 0.35, "Hirshfeld_spin": -0.01}, {"part": "I", "count": 2, "distances_Å": {"Rh–I": 2.593}, "Hirshfeld_charge_e": 0.15, "Hirshfeld_spin": -0.02}], "angles_degrees": {"I–Rh–I": [69, 137]}, "zero_point_energy_eV": 0.059, "harmonic_wavenumbers_cm⁻¹": "67 94 102 167 227 295", "atoms_Å": "Rh 0.000 0.000 0.000; I 0.184 -2.154 -1.140; I -2.258 -1.274 0.020; I 2.399 -0.387 -0.899"}}, {"species": "RhI3⁻", "spin": "quartet", "⟨S²⟩_in_ωB97M-V": 3.76, "spins_relaxed": ["doublet", "quartet"], "electronic_energies_of_other_low_spins_over_this_one_eV": {"doublet": {"ωB97M-V": 0.03, "PBE0-D3(BJ)": 0.13, "r²SCAN-D4": 0.12, "B2GP-PLYP-D3(BJ)": -0.02}}, "starts_relaxed": {"by the learned potential": 36, "by DFT": 14}, "in_ωB97X-D3(BJ)": {"parts": [{"part": "Rh", "count": 1, "Hirshfeld_charge_e": 0.22, "Hirshfeld_spin": 2.24}, {"part": "I", "count": 3, "distances_Å": {"Rh–I": 2.612}, "Hirshfeld_charge_e": -0.41, "Hirshfeld_spin": 0.25}], "angles_degrees": {"I–Rh–I": [120]}, "zero_point_energy_eV": 0.043, "harmonic_wavenumbers_cm⁻¹": "37 38 50 142 216 217", "atoms_Å": "Rh 0.000 0.000 0.000; I 0.588 -2.534 0.245; I -2.466 0.799 0.327; I 1.880 1.723 -0.572"}}], "notes_on_the_results": {"doubts": ["ωB97M-V is 0.50 eV from CCSD(T) for e⁻ + RhI3 → RhI2⁺ (rearranged) + I + 2 e⁻ (and over 0.35 eV for the anion's vertical detachment energy and 2 more thresholds), so the main value is unsure.", "CCSD(T) is unsure, since its triples move it by 0.72 eV for e⁻ + RhI3 → RhI2⁺ (rearranged) + I + 2 e⁻ (and over 0.6 eV for 2 more thresholds).", "The double hybrid lies 0.67 eV outside the other functionals' range for e⁻ + RhI3 → RhI2 + I⁻. Either side may be wrong, as where one determinant describes a species badly.", "The spin–orbit shift, which is only rough for a transition metal's ions, is 0.66 eV for e⁻ + RhI3 → RhI2 + I⁺ + 2 e⁻ (and over 0.3 eV for 3 more thresholds).", "The methods disagree on the spin of RhI3: the triplet is lower in r²SCAN-D4, by up to 0.04 eV. The relaxed RhI3 is taken as the singlet in every method.", "The quartet of RhI3⁺ lies too close to its doublet to be sure of its spin.", "The methods disagree on the spin of RhI3⁻: the doublet is lower in B2GP-PLYP-D3(BJ), by up to 0.02 eV. The relaxed RhI3⁻ is taken as the quartet in every method.", "The methods disagree on the spin of RhI2: the doublet is lower in B2GP-PLYP-D3(BJ), by up to 0.07 eV. The relaxed RhI2 is taken as the quartet in every method.", "In the reference determinant of B2GP-PLYP-D3(BJ), RhI3⁺ at the neutral's structure is a mixture of spins (⟨S²⟩ is 1.31, against 0.75 for a pure doublet), which makes B2GP-PLYP-D3(BJ) less sure.", "In B2GP-PLYP-D3(BJ), RhI3⁺ at the neutral's structure slid away from the electronic state that it started in.", "The lowest state of RhI3 at the anion's structure differs from the anion's by more than one electron's orbital, so a spectrum's first strong band may be another's.", "In r²SCAN-D4 the adiabatic ionisation energy is above the vertical one, by up to 0.38 eV in electronic energy, which a method's own lowest structures and states couldn't give. These are single points on ωB97X-D3(BJ)'s, so at least one of the two values is poor there."]}, "run_times": ["ωB97X-D3(BJ) relaxations of a neutral species, with its vibrations, and its single points in four functionals and with spin–orbit coupling, and its ions at that structure, its Hartree–Fock orbitals and its dipole in small fields, in PySCF (4 atoms): 1,387 s on 8 vCPUs (AMD EPYC).", "CCSD(T) in a quadruple-zeta basis, in PySCF, 6 runs (4 atoms): 241 to 1,462 s each on 16 vCPUs (AMD EPYC).", "search over the ions' shapes, conformers and spins, with the learned potential OrbMol-v2, 2 runs (3 to 4 atoms): 29 to 34 s each on 4 vCPUs (AMD EPYC).", "ωB97X-D3(BJ) relaxations of a cation, with its vibrations, and its single points in four functionals and with spin–orbit coupling, in PySCF (4 atoms): 1,469 s on 8 vCPUs (AMD EPYC).", "ωB97X-D3(BJ) relaxations of an anion, with its vibrations, and its single points in four functionals and with spin–orbit coupling, in PySCF (4 atoms): 1,777 s on 8 vCPUs (Intel Xeon).", "ωB97X-D3(BJ) relaxations of a neutral species, with its vibrations, and its single points in four functionals and with spin–orbit coupling, and its ions at that structure, its Hartree–Fock orbitals and its dipole in small fields, in PySCF, 2 runs (1 to 3 atoms): 43 to 916 s each on 4 vCPUs (AMD EPYC).", "CCSD(T) in a quadruple-zeta basis, in PySCF, 6 runs (3 atoms): 350 to 933 s each on 8 vCPUs (AMD EPYC, Intel Xeon).", "ωB97X-D3(BJ) relaxations of a cation, with its vibrations, and its single points in four functionals and with spin–orbit coupling, in PySCF, 2 runs (1 to 3 atoms): 61 to 1,272 s each on 4 vCPUs (AMD EPYC).", "ωB97X-D3(BJ) relaxations of an anion, with its vibrations, and its single points in four functionals and with spin–orbit coupling, in PySCF, 2 runs (1 to 3 atoms): 39 to 1,661 s each on 4 vCPUs (AMD EPYC).", "CCSD(T) in a quadruple-zeta basis, in PySCF, 3 runs (1 atoms): 11 to 45 s each on 4 vCPUs (AMD EPYC)."]}